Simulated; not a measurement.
{"formula": "BaCl2·H2O", "space_group": "Pnma", "property": "point defect", "of": {"defect": "O vacancy"}, "method": {"name": "HSE06 supercell at one k-point, with the atoms held where r²SCAN left them after a search in PBEsol, and corrected for its size", "program": "VASP 6.6.1, with our DFT code for the band gap and the permittivities, and pydefect 0.10.1 for the correction", "known_error": "Seven anion vacancies' levels were 0.5 eV from measured ones on average."}, "notes": ["Charges from +2 to 0 were calculated, in a supercell of 72 atoms whose images lie 10.2 Å apart. There, at one mean-value k-point, away from Γ, VASP relaxed eight defect structures with PBEsol, and then, with r²SCAN, the best at each charge that the defect held. A relaxation stops, often at its first step in the second functional, once it is predicted to gain under 4 meV more in the first or 8 meV in the second, and that gain is counted. One that runs out of steps may have up to 50 meV left. The size correction (after Kumagai and Oba) uses a static permittivity of 7.0 to 11.5 by axis.", "Only the nearest neighbours are listed, so longer bonds may be left out.", "The remaining notes are on the crystal's structure and ground state.", "The gap in r²SCAN is typically 20 to 30% too narrow, by our tests."], "caution": "Some of these results are doubtful; see the notes after them.", "structure": {"cell": {"a": 11, "b": 4.515, "c": 9.124}, "sites": [["Ba", "4c", 0.1916, 0.25, 0.1013], ["O", "4c", 0.1535, 0.25, 0.5912], ["H", "4c", 0.0824, 0.25, 0.6551], ["H", "4c", 0.1185, 0.25, 0.494], ["Cl", "4c", 0.3783, 0.25, 0.8297], ["Cl", "4c", 0.3967, 0.25, 0.377]], "relaxed_in": "r²SCAN", "starting_structure": "a calculated one from the Materials Project"}, "values": {"host_band_gap_eV": 6.62, "stable_charges": [2, 0], "further_charges_may_be_stable": true, "transition_levels": [{"charges": "+2/0", "above_valence_band_eV": 1.96, "below_conduction_band_eV": 4.65}]}, "ground_state": {"method": "r²SCAN", "program": "our DFT code", "energy_above_hull_meV_per_atom": 1, "magnetic_order": "none"}, "notes_on_the_results": {"notes": ["VASP then ran HSE06 on three of the defect's structures and on the perfect cell, with the atoms held. Those are the states that were stable in r²SCAN or might become so, and the hybrid hasn't tested any other charge. The valence-band top is the perfect cell's highest level, moved by r²SCAN's step from its k-point to the true top, and the gap of 6.6 eV is HSE06's by our DFT code.", "As the Fermi level rises through the gap, the defect's charge goes from +2 to 0. (+2/0) lies 1.96 eV above the valence-band top and 4.65 eV below the conduction-band bottom. It takes more than one electron at once (negative U), and there the charge +1 lies 1.80 eV higher. No negative state was found to be stable in the gap.", "Counting from the valence-band top, the study from r²SCAN's energies, in the same gap, has (+2/0) at 1.83 eV.", "At a charge of +2, one H atom nearby moves 2.7 Å away from the site, and then has 1 O at 1.05 Å. At a charge of 0, its 2 nearest H (at first 0.97 Å away) move about 0.6 Å inwards.", "At a charge of 0, HSE06 leaves a force of 1.1 eV/Å, net of any in the perfect cell, on an atom, so that state might gain up to some tenths of an eV by relaxing.", "No run was made at a negative charge, since the search stops where PBEsol shows no level of the defect's own for more electrons, so such a state isn't ruled out.", "HSE06 often makes so wide a gap too narrow, by a few tenths of an eV or, in the widest, by over 2 eV, so levels may lie further from one edge or both than is given, and one just inside the true gap may be missed."]}, "run_times": {"this_property": ["Our DFT code, r²SCAN single point (24 atoms, 24 k-points): 13 s on 4 vCPUs (AMD EPYC).", "Our DFT code, HSE06 single point with band energies (24 atoms, 12 k-points, bands at 2 k-points): 88 s on 16 vCPUs (AMD EPYC).", "Our DFT code, r²SCAN single point with band energies (24 atoms, 48 k-points, bands at 4 k-points): 22 s on 4 vCPUs (AMD EPYC).", "Our DFT code, r²SCAN DFPT Γ-point phonons, permittivity and Born charges with their ground state (24 atoms, 24 k-points, further k-points of its own for the field's response): 49 s on 16 vCPUs (AMD EPYC).", "pydefect, finite-size charge corrections, 8 runs: 2 to 4 s each on 4 vCPUs (AMD EPYC), summing to 21 s.", "Its runs, timed or not, include those on the perfect crystal, and the semilocal search for the defect's structures."]}}